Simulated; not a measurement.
{"formula": "BaSr2MgSi2O8", "space_group": "P-3m1", "property": "point defect", "of": {"defect": "Al on Si's site"}, "method": {"name": "r²SCAN supercell at one k-point, searched from several starting structures in PBEsol, corrected for its size, and set against HSE06's band edges", "program": "VASP 6.6.1, with our DFT code for the band edges and the permittivity, and pydefect 0.10.1 for the correction", "known_error": "Twenty-four acceptors' levels were 0.26 eV from measured ones on average, and mostly too deep; formation energies were 0.5 eV off for Schottky and Frenkel pairs, nearly all in halides, and a like calculation of neutral oxygen vacancies was 0.8 eV off."}, "notes": ["Charges from +3 to −1 were calculated, in a supercell of 84 atoms whose images lie 9.5 Å apart. There, at one mean-value k-point, away from Γ, VASP relaxed 19 defect structures with PBEsol, and then, with r²SCAN, the best at each charge that the defect held. A relaxation stops, often at its first step in the second functional, once it is predicted to gain under 4 meV more in the first or 8 meV in the second, and that gain is counted. One that runs out of steps may have up to 50 meV left. The size correction (after Kumagai and Oba) uses a static permittivity of 9.8 to 18.4 by axis.", "The remaining notes are on the crystal's structure and ground state.", "The gap in r²SCAN is typically 20 to 30% too narrow, by our tests."], "caution": "Some of these results are doubtful; see the notes after them.", "structure": {"cell": {"a": 5.495, "c": 7.02}, "sites": [["Ba", "1a", 0, 0, 0], ["Sr", "2d", "1/3", "2/3", 0.3381], ["Mg", "1b", 0, 0, 0.5], ["Si", "2d", "1/3", "2/3", 0.7706], ["O", "2d", "1/3", "2/3", 0.9988], ["O", "6i", 0.1751, 0.8249, 0.6771]], "relaxed_in": "r²SCAN", "starting_structure": "a calculated one from the Materials Project"}, "values": {"host_band_gap_eV": 6.66, "stable_charges": [1, 0, -1], "transition_levels": [{"charges": "+1/0", "above_valence_band_eV": 0.08, "below_conduction_band_eV": 6.58}, {"charges": "0/-1", "above_valence_band_eV": 1.17, "below_conduction_band_eV": 5.49}], "formation_energy_with_fermi_level_at_valence_band_top_eV": {"+2": 1.69, "+1": 1.66, "0": 1.74, "-1": 2.91}, "formation_energy_with_fermi_level_in_mid_gap_eV": -0.42, "growth_for_these_energies": {"favours_the_defect": "most", "chemical_potentials_from_elements_at_0_K_eV": {"Al": -6.87, "Si": -8.19}, "in_equilibrium_with": ["O₂ gas at 1000 K and 1 bar", "solid MgO from the Materials Project", "solid BaSrSiO₄ (structure by analogy)", "solid Sr₂SiO₄ from the Materials Project", "solid BaSrAl₄O₈ from OQMD"]}, "unpaired_electrons": {"+1": null, "0": 1, "-1": 0}, "capture_of_a_carrier": {"charge_before": 0, "captures": "electron", "zero_phonon_line_eV": 5.49, "relaxation_energy_eV": 1.0, "mean_phonon_energy_meV": 58, "huang_rhys_factor": 17.2, "classical_barrier_to_nonradiative_capture_eV": 5.05, "emission_peak_if_radiative_eV": 4.49, "emission_width_at_300_K_eV": 0.63}}, "ground_state": {"method": "r²SCAN", "program": "our DFT code", "energy_above_hull_meV_per_atom": 0, "magnetic_order": "none"}, "notes_on_the_results": {"notes": ["Aligned by the mean electrostatic potential, HSE06's valence-band top lies 0.80 eV below r²SCAN's, and its conduction-band bottom 0.13 eV above r²SCAN's, whose gap is 5.74 eV with the supercell's settings. Unless it is said below, a deep level stays put while those edges move, so its depth changes by that edge's shift.", "At a charge of −1, it has 4 O at 1.71 to 1.75 Å, where Si had 4 O at 1.60 to 1.64 Å. At a charge of 0, with one unpaired electron and 57% of the atoms' spin on one O, it has 4 O at 1.74 Å, where Si had 4 O at 1.60 to 1.64 Å. At a charge of +1, it has 5 O at 1.72 to 2.04 Å, where Si had 4 O at 1.60 to 1.64 Å, and lies 0.7 Å off the site, and 2 O atoms have moved 0.9 Å off their sites, and two O have formed a bond of 1.53 Å.", "At a charge of 0 the defect can capture an electron from the conduction-band bottom, which frees 5.49 eV. The atoms then move, by 3.5 amu^½ Å in mass-weighted distance, and give 1.00 eV to phonons, so the emission peaks at 4.49 eV. Of that relaxation, 0.45 eV is the correction for the cell's size, mostly for the ions' polarisation beyond it. The motion and its forces are only those within the cell. By the forces that set off that motion, the phonons' mean energy is 58 meV, and so the Huang–Rhys factor is 17. That makes the band 0.57 eV wide at half its height in the cold, and 0.63 eV at 300 K. The two states' parabolas cross 5.1 eV up, which is the classical barrier to capture without light. Any error in HSE06's gap passes into these energies. Stiff modes rule the phonons' mean energy, so the Huang–Rhys factor is a lower bound. In our tests in GaN, this method's emission peaks were 0.15 to 0.9 eV too low.", "The spin isn't settled, since with two unpaired electrons the charge of +1 lies only about 0.11 eV higher than with none.", "With the Fermi level at the valence-band top, the formation energy is 3.07 eV at a charge of +3. By these runs that charge is never stable, and in a larger cell the defect may not keep it.", "O₂ is taken as no richer than at 1000 K and 1 bar, and all else is at 0 K. With the Fermi level less than 3.75 eV below the conduction-band bottom its energy is below zero, so it would form until it had pushed the Fermi level back.", "At a charge of +2, where it isn't stable, the last carriers may be the band's own, which only so small a cell holds near the defect. The level (+1/0) lies inside r²SCAN's own valence band, and would leave the gap if it moved with that edge to HSE06's. The level (+1/0) lies so near the valence-band top that the charge +1 may not be stable. By this method, the last hole at a charge of +1 is bound hardly more deeply, if at all, than one that traps itself in the perfect crystal, which gains 0.92 eV with its self-interaction avoided. So it may belong or pass to the host, and that charge may not be stable. Each charge's spin was chosen at a k-point that splits degenerate levels, and in PBEsol unless another came close there, so a higher one may be the true one. This Al has no valence electron left to give once the defect's charge is −1, so at +1 the further holes are on the host's atoms. Only the nearest neighbours are listed, so longer bonds may be left out. HSE06 often makes so wide a gap too narrow, by a few tenths of an eV or, in the widest, by over 2 eV, so levels may lie further from one edge or both than is given, and one just inside the true gap may be missed. The edges' error also passes into the formation energies of charged states, and of those with a shallow or localised carrier."]}, "run_times": {"this_property": ["Our DFT code, r²SCAN single point (14 atoms, 72 k-points): 6 s on 4 vCPUs (AMD EPYC).", "Our DFT code, HSE06 single point (14 atoms, 36 k-points): 16 s on 16 vCPUs (AMD EPYC).", "Our DFT code, r²SCAN single point with band energies (14 atoms, 108 k-points, bands at 4 k-points): 10 s on 4 vCPUs (AMD EPYC).", "Our DFT code, r²SCAN DFPT Γ-point phonons, permittivity and Born charges with their ground state (14 atoms, 72 k-points, further k-points of its own for the field's response): 21 s on 16 vCPUs (AMD EPYC).", "pydefect, finite-size charge corrections, 23 runs: 2 to 4 s each on 4 vCPUs, summing to 62 s.", "Its runs, timed or not, include those on the perfect crystal, and any on an element, but not those behind its hull of competing phases."]}}